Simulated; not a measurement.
{"formula": "K2UBr2Cl4", "space_group": "C2/m", "property": "electric field gradients and quadrupole couplings", "method": {"name": "r²SCAN+U (U = 1 eV on uranium)", "program": "dft", "known_error": "In our tests on 74 crystals, none a known magnet or with a U, 83 quadrupole couplings lay typically 10% from the measured ones, but small ones can be far off, and in four salts with nearly degenerate d orbitals Fe's Mössbauer splittings were mostly 1.6 to 3 times too large."}, "notes": ["The gradients are for atoms at rest. Vzz is the tensor's principal value of largest size. A coupling is the size of eQVzz/h, for the isotope's tabulated quadrupole moment Q (Stone, IAEA, INDC(NDS)-0833, 2021).", "Spin–orbit coupling is left out, which can move the gradients at and beside U. In our tests it moved some heavy elements' by next to nothing, and Bi's in Bi₂Se₃ by over half.", "The gradients are those of the magnetic state, whose order, uneven filling of the orbitals or slight distortion can give a site a gradient or an asymmetry that the structure's symmetry forbids. Where it makes a site's atoms differ, the largest is given. An NQR line leaves out the hyperfine field of that order, which would split it.", "The remaining notes are on the crystal's structure and ground state.", "The ground state's moments on uranium are the spins alone, without the orbital moments that spin–orbit coupling brings. The real moments on uranium, and their order, may be quite different, or they may vanish.", "In our tests on UO₂, CeO₂ and CeF₃, the gap in r²SCAN+U was about 1 to 3 eV too narrow (against the measured gaps in Chen and Kaltsoyannis, J. Phys. Chem. C 126, 11426, 2022; Lukens et al., Chemical Science, 2023; and Itoh et al., Journal of Luminescence, 2009).", "With spin–orbit coupling a gap in r²SCAN+U is usually too narrow, so it needn't be nearer the real one than the gap without.", "r²SCAN+U can choose the wrong magnetic order, or give one to a crystal that really has none."], "caution": "The crystal's structure or ground state is in some doubt; see the notes after the results.", "values": {"sites": {"K": {"Vzz_1e21_V_per_m2": -0.57, "asymmetry": 0.76, "isotope": "39K", "quadrupole_coupling_size_MHz": 0.831, "highest_NQR_line_MHz": 0.453}, "U": {"Vzz_1e21_V_per_m2": null}, "Br": {"Vzz_1e21_V_per_m2": 7.12, "asymmetry": 0.19, "isotope": "79Br", "quadrupole_coupling_size_MHz": 53.1, "highest_NQR_line_MHz": 26.7}, "Cl": {"Vzz_1e21_V_per_m2": 2.62, "asymmetry": 0.12, "Vzz_axis": "towards a neighbouring U", "isotope": "35Cl", "quadrupole_coupling_size_MHz": 5.18, "highest_NQR_line_MHz": 2.59}}}, "structure": {"cell": {"a": 13.25, "b": 7.296, "c": 7.614, "beta": 124.4}, "sites": [["K", "4i", 0.2443, 0, 0.7761], ["U", "2a", 0, 0, 0], ["Br", "4i", 0.2472, 0, 0.3471], ["Cl", "8j", 0.0558, 0.2495, 0.8208]], "relaxed_in": "r²SCAN+U (U = 1 eV on uranium)", "starting_structure": "a calculated one, made by putting other elements into a structure from the Materials Project or the Crystallography Open Database and relaxing it with the learned potential PET-OMat"}, "ground_state": {"method": "r²SCAN+U", "program": "dft", "energy_above_hull_meV_per_atom": 12, "magnetic_order": "ferromagnetic", "kind_of_order_is_decided_in_this_method": false}, "notes_on_the_results": {"notes": ["In 10²¹ V/m², Vzz comes out as −7.92 (asymmetry 0.16) at U. That isn't given as a value, since the f shell may be partly filled, and this calculation can't be relied on for which of its orbitals are filled.", "Among the atoms of Cl, Vzz lies along 2 different directions.", "By Löwdin's projections, Cl's p orbital along the axis of Vzz holds 1.75 electrons, and the two across it 1.85 each on average. These counts move charge from anions to cations, so they compare only between sites with like neighbours, and to about 0.03 electron. In our tests an imbalance of under 0.2 electron followed the gradient poorly.", "The remaining notes are on the crystal's structure and ground state.", "The magnetic order is undecided, since the lowest states are too close to rank with confidence. The spins lie 7.3 Å or more apart and hardly couple, so they would be paramagnetic at all but the lowest temperatures.", "The electrons with a U may settle in several states, and this is the lowest that a search found in this cell."]}, "run_times": {"this_property": ["r²SCAN+U single point with electric field gradients (9 atoms, 128 k-points, spin-polarised): 55 s on 16 vCPUs (Intel Xeon).", "r²SCAN+U single point (9 atoms, 128 k-points, spin-polarised): 43 s on 16 vCPUs (Intel Xeon).", "Together these used 26 vCPU-minutes."]}}